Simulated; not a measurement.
{"property": "adsorption energy", "adsorbate": "CHF3", "adsorbate_name": "trifluoromethane", "adsorbate_formula": "CHF3", "surface": "Ir(111), with a quarter layer of O in fcc hollows (2×2)", "series": ["Adsorption of the fluoromethanes on Ir(111), with a quarter layer of O in fcc hollows (2×2), changing the number of F", "Adsorption of compounds of C on Ir(111), with a quarter layer of O in fcc hollows (2×2), changing the ligands", "Adsorption of CHF3 on metals with adsorbed O, changing the metal, with its usual cover of O"], "definition": "The energy of the slab with one adsorbate, less those of the relaxed clean slab and the free adsorbate, so that a negative one means binding. It has no zero-point, thermal or spin–orbit term.", "method": "Plane-wave PAW DFT, with a dipole correction and Gaussian smearing of 0.2 eV, extrapolated to none. r²SCAN+rVV10 relaxed the slabs at a cutoff of 570 eV with a shifted 2×2 mesh, and their energies are single points with a shifted 3×3 mesh. rev-vdW-DF2 and vdW-DF2 each relaxed the lowest structure and its references again, with no search of its own (so a looser form may be lower in it) and with the slab scaled to its own lattice, at 510 eV (570 for vdW-DF2). The free adsorbate is in a box, at Γ with 0.01 eV of smearing. The DFT code's cutoffs are the middle of a smooth edge, and its single points have its search for lower electronic states. The slab's runs have no spin.", "slab": "The slab was cut from the bulk crystal, with 4 atomic layers. The lowest 2 are held at the bulk's places. Its cell has 64 Ir and 4 O, and one adsorbate on one side, which is 0.98 per nm².", "search": "The learned potential PET-MAD with D3 and another learned potential proposed poses from 208 starts and 48 further moves. DFT took a few steps in 10 trials, and went on to relax 4. The search was for the whole molecule, and didn't look for its reactions, whose products may lie much lower. Starts were put in contact, so a barrier may lie between the gas and a structure here.", "known_errors": "This sort of face wasn't checked against measurements. On others r²SCAN+rVV10 mostly bound small adsorbates too strongly, with mean errors of 23% for atoms, radicals and CO on bare metals, 31% for other molecules there and 41% on bare conducting compounds. Against the RPA on its own structures, on Cu, Ru, Mo and TiN, r²SCAN+rVV10 bound molecules more strongly by 0.42 eV on average (44%, in 38 cases), and atoms and radicals by 0.45 eV (12%, in 17). rev-vdW-DF2 did so by 21% and 13%. In 70 random cases, two searches that were at least as thorough as this one differed by over 0.05 eV in five (by up to 1.2 eV, or about 50%), and in a sixth only one of them found a minimum with the molecule whole. So a lower structure is missed in a few per cent or more. In 25 cases, 1.3 to 2 times the area moved the energy by 0.02 eV on average (1%), and 0.19 at most. On ten metallic faces two more held layers moved CO's and O's energies by 0.06 eV on average (2%), and by 0.13 at most. ", "adsorption_energy_eV": {"r²SCAN+rVV10": -0.35, "rev-vdW-DF2": -0.23, "vdW-DF2": -0.26}, "agreement": "The 3 functionals agree on the sign. They span 0.12 eV, or 34% of r²SCAN+rVV10's value.", "in_r²SCAN+rVV10": {"geometry": {"about": "A bond here is a distance within 0.4 Å of the sum of two covalent radii, or 0.3 Å with H.", "binding": "No atom of it is within bonding distance of the surface, and it has no ordinary hydrogen bond.", "pair_that_comes_nearest_to_a_bond_ang": {"adsorbate F to surface Ir": 2.79}, "height_of_its_lowest_F_over_the_outermost_O_ang": 1.52, "its_most_changed_bonds_free_and_adsorbed_ang": {"C–F": [[1.338, 1.36], [1.338, 1.331], [1.339, 1.336]], "C–H": [[1.091, 1.091]]}, "largest_move_in_the_slab_but_for_H_ang": {"O": 0.02}, "shortest_distance_to_its_periodic_images_ang": 9.09}, "parts_of_the_energy_eV": {"straining_the_slab": 0.0, "straining_the_adsorbate": 0.01, "joining_the_two_in_those_shapes": -0.36}, "rVV10's_term_within_the_whole_eV": -0.22, "bader_charges_e": {"net_on_the_adsorbate's_atoms": -0.01}, "dipole_of_the_free_adsorbate_debye": 1.56, "work_function_clean_and_covered_eV": [5.76, 5.73], "d_band_centre_of_the_clean_site_from_the_fermi_level_eV": {"Ir": -2.27}, "vibrations": {"about": "Harmonic and unscaled. The slab is fixed. Modes against the surface are rough, and those under 100 cm⁻¹ aren't listed.", "free_per_cm": [3102, 1376, 1375, 1133, 1128, 1125, 696, 503, 503], "adsorbed_per_cm": [3118, 1378, 1371, 1148, 1126, 1044, 689, 504, 498], "change_of_zero_point_energy_on_adsorption_eV": 0.01}, "structure": {"about": "In Å, from the slab's nearest atom, with z along the outward normal.", "cell_ang": [[10.844, 0.0, 0.0], [-5.422, 9.391, 0.0], [0.0, 0.0, 25.0]], "adsorbate": ["C 0.45 2.27 2.27", "H -0.01 1.34 1.95", "F 0.17 2.56 3.54", "F -0.01 3.30 1.51", "F 1.78 2.23 2.12"], "nearest_atoms_of_the_slab": ["O 0.00 0.00 0.00", "Ir 0.00 3.13 -1.27", "O 2.71 4.69 -0.02", "O -2.71 4.69 -0.01", "Ir -1.42 0.81 -1.21", "Ir 1.41 0.81 -1.21", "Ir 2.71 3.06 -1.21", "Ir -1.30 5.51 -1.21", "Ir 1.29 5.52 -1.21", "Ir -2.71 3.06 -1.21"]}}, "as_the_other_functionals_relaxed_it": {"rev-vdW-DF2": {"lattice_longer_by_percent": 0.6, "distance_from_its_F_to_Ir_ang": 3.05}, "vdW-DF2": {"lattice_longer_by_percent": 4.0, "distance_from_its_F_to_Ir_ang": 3.23}}, "orbital_levels_from_the_vacuum_eV": {"about": "An empty level within 1.2 eV of the vacuum is left out.", "r²SCAN+rVV10": {"free_adsorbate": {"highest_filled": -9.95}}}, "runs_below": "They are those on the slab with its adsorbate, and any that ran out of memory. The references' had like inputs, and are left out with their warnings. The first steps were stopped after six on purpose, which the DFT code can call a failure.", "run_times": ["relaxations with a learned potential, and not DFT (73 atoms): 23 s on one shared H100.", "search for poses with the learned potential PET-MAD-S 1.6.0 and D3 (73 atoms): 738 s on 16 vCPUs (AMD EPYC).", "r²SCAN+rVV10 first steps from several poses in the DFT code, 3 runs (73 atoms): 716 to 1,597 s each on 8 vCPUs (AMD EPYC, Intel Xeon).", "r²SCAN+rVV10 relaxation, 4 runs (73 atoms): 107 to 663 s each on 8 vCPUs (AMD EPYC, Intel Xeon).", "r²SCAN+rVV10 forces at displaced structures, for vibrations, in the DFT code (73 atoms): 1,719 s on 8 vCPUs (AMD EPYC).", "run in the DFT code that needed more memory: 739 s on 8 vCPUs (Intel Xeon).", "r²SCAN+rVV10 single point (73 atoms): 619 s on 16 vCPUs (Intel Xeon).", "r²SCAN+rVV10 single point, 2 runs (73 atoms): 382 to 1,309 s each on 8 vCPUs (AMD EPYC, Intel Xeon).", "rev-vdW-DF2 relaxation (73 atoms): 330 s on 8 vCPUs (AMD EPYC).", "rev-vdW-DF2 single point (73 atoms): 116 s on 8 vCPUs (AMD EPYC).", "vdW-DF2 relaxation (73 atoms): 887 s on 8 vCPUs (Intel Xeon).", "vdW-DF2 single point (73 atoms): 234 s on 8 vCPUs (Intel Xeon)."]}